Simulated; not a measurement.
{"formula": "TlAgTeO3", "space_group": "Iba2", "property": "electronic permittivity and Born charges", "method": {"name": "HSE06 perturbation theory, with the ions held, on the structure from r²SCAN+rVV10", "program": "dft", "known_error": "In our tests of HSE06 on 19 crystals without moments, the electronic permittivity was typically 2% from the measured one, and at worst 35% too low."}, "notes": ["The indices and the reflectance, at normal incidence, hold well below the gap and above the vibrations, and the polarisability is by Clausius and Mossotti's relation. A single permittivity is a mean over directions, and the single index and the reflectance follow from the mean electronic permittivity. The principal indices are listed lowest first, and the birefringence is their spread.", "Tensors have x along a and y in the plane of a and b, and a Born tensor is that of the atom at its site's listed position, with a row for each direction of the field. An element's sites are numbered in the structure's order.", "The structure's stability wasn't tested in HSE06.", "The values leave out spin–orbit coupling.", "The remaining notes are on the crystal's structure and ground state.", "r²SCAN+rVV10 puts Cu's and Ag's filled d levels too high, so such a compound's gap is typically 0.8 to 1.5 eV too narrow, and can close.", "With spin–orbit coupling a gap in r²SCAN+rVV10 is usually too narrow, so it needn't be nearer the real one than the gap without."], "caution": "Some of these results are doubtful; see the notes after them.", "values": {"electronic_permittivity": 5.04, "refractive_index": 2.24, "principal_refractive_indices": [2.228, 2.238, 2.268], "birefringence": 0.04, "reflectance_below_the_gap": 0.147, "electronic_polarisability_Å3_per_formula_unit": 14.3, "electronic_permittivity_tensor": [[4.96, 0, 0], [0, 5.01, 0], [0, 0, 5.14]], "born_charges_e": [{"site": "Tl", "mean": 2.02, "tensor": [[2.0, 0.1, -0.12], [0.03, 1.85, -0.02], [0.16, 0.01, 2.2]]}, {"site": "Ag", "mean": 1.27, "tensor": [[1.28, -0.15, 0.01], [-0.26, 1.18, -0.05], [0.06, 0.05, 1.35]]}, {"site": "Te", "mean": 3.16, "tensor": [[3.35, 0.78, 0.03], [0.78, 2.93, -0.36], [0.24, -0.25, 3.19]]}, {"site": "O1", "mean": -2.04, "tensor": [[-1.52, -1.04, 0.13], [-0.22, -3.05, 0.19], [0.02, 0.47, -1.57]]}, {"site": "O2", "mean": -2.18, "tensor": [[-2.27, -0.16, 0.04], [-0.23, -1.46, 0.47], [0.46, -0.1, -2.8]]}, {"site": "O3", "mean": -2.22, "tensor": [[-2.84, 0.02, 0.45], [-0.66, -1.45, 0.12], [0.75, 0.06, -2.38]]}]}, "structure": {"cell": {"a": 11.119, "b": 14.885, "c": 5.036}, "sites": [["Tl", "8c", 0.1172, 0.0915, 0], ["Ag", "8c", 0.1138, 0.2385, 0.4719], ["Te", "8c", 0.133, 0.3961, 0.9539], ["O", "8c", 0.1082, 0.2721, -0.0046], ["O", "8c", 0.1532, 0.3941, 0.5825], ["O", "8c", 0.2019, 0.0995, 0.536]], "relaxed_in": "r²SCAN+rVV10", "starting_structure": "a calculated one from the Materials Project"}, "ground_state": {"method": "r²SCAN+rVV10", "program": "dft", "energy_above_hull_meV_per_atom": 50, "magnetic_order": "none"}, "notes_on_the_results": {"notes": ["Those differ slightly, which adds to the error of any difference between the runs, and can by itself fail a check.", "The field's k-mesh was a little too coarse. So HSE06's response is corrected by two thirds of the change that r²SCAN shows from that mesh to a converged one, since HSE06's electronic permittivity changed by about that share in our tests. Uncorrected, the mean electronic permittivity is 4.96.", "Light that passes straight through the layers has indices of 2.228 and 2.268, which differ by 0.040.", "The remaining notes are on the crystal's structure and ground state.", "The ground state's band edges weren't searched for again with spin–orbit coupling, so its gap with that may be too wide."]}, "run_times": {"this_property": ["HSE06 single point (24 atoms, 16 k-points): 67 s on 16 vCPUs (Intel Xeon).", "HSE06 DFPT permittivity and Born charges with their ground state (24 atoms, 16 k-points): 15 min on 32 vCPUs (Intel Xeon).", "r²SCAN DFPT permittivity and Born charges with their ground state (24 atoms, 16 k-points): 7.5 min on 16 vCPUs (Intel Xeon).", "r²SCAN DFPT permittivity and Born charges with their ground state (24 atoms, 40 k-points, further k-points of its own for the field's response): 74 s on 16 vCPUs (Intel Xeon).", "Together these used 11 vCPU-hours."]}}